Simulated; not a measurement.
{"material": "Ti₂Pd₃ on 3C-SiC(001)", "family": "contacts to silicon carbide", "design": {"semiconductor": "3C-SiC", "face": "(001)", "contact": "Ti2Pd3"}, "name": "Ti₂Pd₃ on 3C-SiC(001)", "semiconductor": "3C-SiC", "semiconductor_face": "(001)", "contact": "Ti2Pd3", "contact_structure": "relaxed from COD 1522188", "contact_space_group": "Cmcm", "spin": "none, so any magnetic order is left out", "terminating_element": null, "segregated_element": null, "method": "Periodic cells of alternating semiconductor and contact, each with two interfaces and its own orientation of the contact, which takes the strain. The learned potential PET-MAD chose each cell's endings and arrangement. Our DFT code then relaxed all but the semiconductor's middle in r²SCAN (PAW, 480 eV). A barrier joins r²SCAN's Fermi level to the bulk's HSE06 band edges through the electrostatic potential in that middle, with spin–orbit coupling in the valence edge. It and the interface energy are means of the cell's two interfaces. The interface energy is against the bulk semiconductor and the strained contact, whose strain energy is the learned potential's, at the chemical potentials given, and against the pure element for any added atoms. A relaxation has settled once its forces are under 0.12 eV/Å and the next step promises under 0.03 eV, or once they are under 0.35 eV/Å and two steps have gained under 0.03 eV.", "check_against_measurements": {"summary": "This method failed its comparison with measurements on such contacts. Against 8 published barriers of cleanly laid or reacted contacts on bare 6H-SiC, it was 0.39 eV off (root mean square), and 0.18 eV too high on average. Seven more, on oxygen-covered 3C-SiC, were 0.71 eV too low. Over all 15, the difference between two contacts was 0.51 eV off, which is worse than the 0.41 eV of predicting none, and had the right sign in only 12 of 23 pairs that differ by 0.2 eV or more. Most compounds, and interface energies, are unchecked. The calculated gaps are 0.11 to 0.14 eV under the measured ones in Hara's thesis (Kyoto University). So these values are this method's, and aren't known to be a real contact's.", "properties": {}}, "notes": ["with one cell, the barrier is that of the arrangement found, and another search could give a different one", "every interface is clean and at 0 K; the search lets the outer 3 to 4 Å of each crystal mix, which for a reactive metal can take up most or all of the contact, as that may be only 11 Å thick", "the search is short and can miss the lowest arrangement, and the barriers have no image lowering or band bending", "the k-mesh is shifted to leave out the zone's centre, so states at a band's very edge aren't sampled; a negative barrier means that the Fermi level lies in the band, and its size is rough", "VASP supplied the band edges' small steps from the k-mesh to the true extrema, and the spin–orbit shift"], "electron_barrier_eV": 0.68, "hole_barrier_eV": 1.55, "hse06_band_gap_eV": 2.22, "interface_energy_J_per_m2": 1.22, "values_are": "means over the cells", "cells_without_a_result": 0, "barrier_standard_error_eV": 0.27, "barrier_standard_error_is": "from the 0.27 eV by which such a contact's cells usually scatter", "chemical_potentials_against_the_elements_eV": {"Si": -0.36, "C": -0.36, "Ti": -0.79, "Pd": -0.52}, "cells": [{"contact_face": "(100)", "contact_strains_percent": [5.9, 3.8], "area_angstrom2": 47.4, "formula": "C45Pd28Si50Ti16", "electron_barrier_eV": 0.68, "hole_barrier_eV": 1.55, "interface_energy_J_per_m2": 1.22, "k_mesh": [4, 4, 1], "largest_force_eV_per_angstrom": 0.117, "relaxation_settled": true, "thickest_mixed_layer_angstrom": 0.0, "contact_atoms": 44, "contact_atoms_over_3.6_angstrom_from_the_semiconductors": 32, "structure_from_the_learned_potential": {"lattice_angstrom": [[3.079, 6.157, 0.0], [-6.157, 3.079, 0.0], [-0.016, 0.002, 36.844]], "species": ["Pd", "Pd", "Pd", "Pd", "Ti", "Ti", "Ti", "Ti", "Pd", "Pd", "Pd", "Pd", "Si", "Si", "Si", "Si", "Si", "C", "C", "C", "C", "C", "Si", "Si", "Si", "Si", "Si", "C", "C", "C", "C", "C", "Si", "Si", "Si", "Si", "Si", "C", "C", "C", "C", "C", "Si", "Si", "Si", "Si", "Si", "C", "C", "C", "C", "C", "Si", "Si", "Si", "Si", "Si", "C", "C", "C", "C", "C", "Si", "Si", "Si", "Si", "Si", "C", "C", "C", "C", "C", "Si", "Si", "Si", "Si", "Si", "C", "C", "C", "C", "C", "Si", "Si", "Si", "Si", "Si", "C", "C", "C", "C", "C", "Si", "Si", "Si", "Si", "Si", "C", "C", "C", "C", "C", "Si", "Si", "Si", "Si", "Si", "Pd", "Pd", "Pd", "Pd", "Ti", "Ti", "Ti", "Ti", "Pd", "Pd", "Pd", "Pd", "Pd", "Pd", "Pd", "Pd", "Ti", "Ti", "Ti", "Ti", "Pd", "Pd", "Pd", "Pd", "Ti", "Ti", "Ti", "Ti", "Pd", "Pd", "Pd", "Pd"], "cartesian_positions_angstrom": [[-0.857, 0.776, -14.777], [-2.342, 5.659, -14.748], [-3.91, 2.196, -14.734], [0.945, 3.753, -14.704], [-1.539, 3.123, -13.707], [-4.599, 4.516, -13.614], [0.021, 6.129, -13.45], [-3.08, 7.714, -13.127], [-0.474, 1.158, -12.162], [-2.627, 5.043, -12.153], [-3.332, 2.027, -12.052], [0.271, 4.102, -12.044], [-4.623, 4.622, -10.529], [-1.805, 7.68, -10.358], [1.811, 4.648, -10.352], [-1.37, 4.588, -10.294], [-1.703, 1.577, -10.285], [-4.641, 3.113, -9.304], [-4.597, 6.134, -9.304], [-1.526, 6.146, -9.252], [1.525, 6.177, -9.247], [-1.541, 3.086, -9.205], [-3.08, 6.133, -8.181], [0.001, 0.034, -8.179], [-3.112, 3.096, -8.174], [0.032, 3.072, -8.174], [-0.001, 6.161, -8.159], [-3.078, 7.7, -7.108], [0.005, 4.616, -7.085], [-3.086, 1.55, -7.087], [-3.087, 4.617, -7.071], [0.007, 1.55, -7.071], [-1.546, 7.698, -5.996], [1.546, 4.62, -5.997], [-1.542, 1.546, -5.991], [-1.538, 4.615, -5.99], [-4.618, 4.621, -5.978], [-4.62, 3.077, -4.898], [1.541, 3.086, -4.898], [1.54, 6.159, -4.905], [-1.54, 3.08, -4.898], [-1.54, 6.159, -4.904], [0.0, 6.157, -3.81], [-3.079, 3.079, -3.81], [-3.079, 6.157, -3.81], [0.0, 0.0, -3.81], [0.0, 3.079, -3.81], [-3.079, 1.539, -2.721], [-3.079, 4.618, -2.721], [-3.079, 7.696, -2.721], [0.0, 1.539, -2.721], [0.0, 4.618, -2.721], [1.539, 4.618, -1.633], [-1.539, 1.539, -1.633], [-1.539, 4.618, -1.633], [-1.539, 7.696, -1.633], [-4.618, 4.618, -1.633], [1.539, 6.157, -0.544], [-1.539, 3.079, -0.544], [-1.539, 6.157, -0.544], [-4.618, 3.079, -0.544], [1.539, 3.079, -0.544], [-3.079, 6.157, 0.544], [0.0, 0.0, 0.544], [0.0, 3.079, 0.544], [0.0, 6.157, 0.544], [-3.079, 3.079, 0.544], [-3.079, 7.696, 1.633], [0.0, 1.539, 1.633], [0.0, 4.618, 1.633], [-3.079, 1.539, 1.633], [-3.079, 4.618, 1.633], [-1.539, 4.618, 2.721], [-1.539, 7.696, 2.721], [-4.618, 4.618, 2.721], [1.539, 4.618, 2.721], [-1.539, 1.539, 2.721], [-1.539, 6.157, 3.81], [-4.618, 3.079, 3.81], [1.539, 3.079, 3.81], [1.539, 6.157, 3.81], [-1.539, 3.079, 3.81], [-0.004, 3.075, 4.901], [0.0, 6.155, 4.891], [-3.074, 3.078, 4.901], [-3.078, 6.161, 4.904], [0.001, -0.008, 4.904], [0.006, 7.687, 5.984], [-0.006, 4.622, 5.984], [-3.072, 4.622, 5.994], [-0.005, 1.53, 5.995], [-3.078, 7.694, 6.014], [-4.616, 4.614, 7.07], [-1.55, 1.5, 7.085], [-1.528, 4.648, 7.086], [1.512, 4.615, 7.091], [-1.511, 7.691, 7.092], [-1.541, 3.073, 8.115], [1.526, 3.061, 8.161], [-4.603, 3.089, 8.162], [1.51, 6.13, 8.216], [-1.508, 6.174, 8.218], [-0.034, 2.904, 9.193], [-3.045, 3.242, 9.201], [-3.098, 6.423, 9.268], [-3.058, 8.967, 9.267], [0.004, 6.149, 9.444], [-0.504, 1.276, 10.959], [-2.585, 4.872, 10.964], [-3.463, 1.988, 11.064], [0.4, 4.125, 11.073], [-3.093, 7.684, 12.022], [-4.612, 4.546, 12.367], [0.028, 6.126, 12.524], [-1.549, 3.097, 12.626], [-2.352, 5.609, 13.623], [-0.79, 0.745, 13.642], [-4.016, 2.212, 13.664], [0.944, 3.721, 13.667], [-1.591, 3.186, 15.142], [-3.151, 7.81, 15.205], [0.015, 6.023, 15.162], [-4.559, 4.51, 15.137], [0.792, 3.748, 16.372], [-3.84, 2.204, 16.363], [-2.369, 5.482, 16.348], [-0.794, 0.849, 16.351], [-1.649, 3.354, 17.878], [-3.181, 7.935, 17.888], [0.083, 5.914, 17.891], [-4.578, 4.324, 17.866], [-2.371, 5.506, 19.387], [-0.823, 0.863, 19.383], [0.794, 3.773, 19.411], [-3.834, 2.199, 19.405], [-1.596, 3.226, 20.613], [-3.131, 7.854, 20.577], [-0.004, 6.0, 20.628], [-4.581, 4.513, 20.59]]}, "structure_relaxed_in_r2scan": {"lattice_angstrom": [[3.079, 6.157, 0.0], [-6.157, 3.079, 0.0], [-0.013, -0.006, 36.811]], "species": ["Pd", "Pd", "Pd", "Pd", "Ti", "Ti", "Ti", "Ti", "Pd", "Pd", "Pd", "Pd", "Si", "Si", "Si", "Si", "Si", "C", "C", "C", "C", "C", "Si", "Si", "Si", "Si", "Si", "C", "C", "C", "C", "C", "Si", "Si", "Si", "Si", "Si", "C", "C", "C", "C", "C", "Si", "Si", "Si", "Si", "Si", "C", "C", "C", "C", "C", "Si", "Si", "Si", "Si", "Si", "C", "C", "C", "C", "C", "Si", "Si", "Si", "Si", "Si", "C", "C", "C", "C", "C", "Si", "Si", "Si", "Si", "Si", "C", "C", "C", "C", "C", "Si", "Si", "Si", "Si", "Si", "C", "C", "C", "C", "C", "Si", "Si", "Si", "Si", "Si", "C", "C", "C", "C", "C", "Si", "Si", "Si", "Si", "Si", "Pd", "Pd", "Pd", "Pd", "Ti", "Ti", "Ti", "Ti", "Pd", "Pd", "Pd", "Pd", "Pd", "Pd", "Pd", "Pd", "Ti", "Ti", "Ti", "Ti", "Pd", "Pd", "Pd", "Pd", "Ti", "Ti", "Ti", "Ti", "Pd", "Pd", "Pd", "Pd"], "cartesian_positions_angstrom": [[-0.823, 0.789, -14.784], [-2.328, 5.672, -14.74], [-3.952, 2.249, -14.697], [0.928, 3.725, -14.672], [-1.547, 3.116, -13.694], [-4.588, 4.548, -13.506], [0.026, 6.14, -13.494], [-3.08, 7.714, -13.012], [-0.494, 1.154, -12.163], [-2.581, 5.039, -12.151], [-3.297, 1.966, -12.055], [0.227, 4.182, -12.048], [-4.621, 4.616, -10.521], [-1.802, 7.684, -10.351], [1.807, 4.632, -10.348], [-1.382, 4.584, -10.269], [-1.691, 1.566, -10.271], [-4.631, 3.113, -9.303], [-4.604, 6.122, -9.304], [-1.536, 6.14, -9.246], [1.536, 6.172, -9.242], [-1.54, 3.076, -9.201], [-3.084, 6.124, -8.176], [0.006, 0.032, -8.175], [-3.112, 3.09, -8.169], [0.033, 3.066, -8.17], [-0.0, 6.156, -8.16], [-3.079, 7.696, -7.105], [0.007, 4.612, -7.083], [-3.086, 1.544, -7.083], [-3.087, 4.611, -7.065], [0.009, 1.546, -7.065], [-1.545, 7.693, -5.996], [1.545, 4.621, -5.996], [-1.542, 1.546, -5.991], [-1.537, 4.611, -5.991], [-4.618, 4.618, -5.976], [-4.62, 3.074, -4.898], [1.541, 3.082, -4.898], [1.54, 6.16, -4.904], [-1.539, 3.078, -4.898], [-1.54, 6.154, -4.904], [0.0, 6.157, -3.81], [-3.079, 3.079, -3.81], [-3.079, 6.157, -3.81], [0.0, 0.0, -3.81], [0.0, 3.079, -3.81], [-3.079, 1.539, -2.721], [-3.079, 4.618, -2.721], [-3.079, 7.696, -2.721], [0.0, 1.539, -2.721], [0.0, 4.618, -2.721], [1.539, 4.618, -1.633], [-1.539, 1.539, -1.633], [-1.539, 4.618, -1.633], [-1.539, 7.696, -1.633], [-4.618, 4.618, -1.633], [1.539, 6.157, -0.544], [-1.539, 3.079, -0.544], [-1.539, 6.157, -0.544], [-4.618, 3.079, -0.544], [1.539, 3.079, -0.544], [-3.079, 6.157, 0.544], [0.0, 0.0, 0.544], [0.0, 3.079, 0.544], [0.0, 6.157, 0.544], [-3.079, 3.079, 0.544], [-3.079, 7.696, 1.633], [0.0, 1.539, 1.633], [0.0, 4.618, 1.633], [-3.079, 1.539, 1.633], [-3.079, 4.618, 1.633], [-1.539, 4.618, 2.721], [-1.539, 7.696, 2.721], [-4.618, 4.618, 2.721], [1.539, 4.618, 2.721], [-1.539, 1.539, 2.721], [-1.539, 6.157, 3.81], [-4.618, 3.079, 3.81], [1.539, 3.079, 3.81], [1.539, 6.157, 3.81], [-1.539, 3.079, 3.81], [-0.005, 3.076, 4.901], [-0.0, 6.157, 4.889], [-3.074, 3.08, 4.901], [-3.08, 6.162, 4.906], [0.002, -0.006, 4.906], [0.006, 7.688, 5.977], [-0.006, 4.626, 5.977], [-3.074, 4.624, 5.993], [-0.004, 1.532, 5.993], [-3.078, 7.696, 6.016], [-4.617, 4.617, 7.072], [-1.55, 1.506, 7.081], [-1.528, 4.65, 7.082], [1.508, 4.623, 7.087], [-1.507, 7.69, 7.088], [-1.541, 3.078, 8.113], [1.524, 3.074, 8.156], [-4.602, 3.082, 8.157], [1.506, 6.143, 8.215], [-1.503, 6.17, 8.218], [-0.031, 2.92, 9.179], [-3.05, 3.233, 9.185], [-3.091, 6.423, 9.262], [-3.064, 8.973, 9.263], [0.005, 6.155, 9.433], [-0.436, 1.315, 10.966], [-2.656, 4.84, 10.969], [-3.459, 2.023, 11.068], [0.418, 4.102, 11.073], [-3.096, 7.695, 11.939], [-4.615, 4.543, 12.41], [-0.005, 6.124, 12.423], [-1.541, 3.096, 12.616], [-2.326, 5.598, 13.596], [-0.848, 0.693, 13.605], [-3.982, 2.216, 13.674], [0.962, 3.745, 13.666], [-1.582, 3.166, 15.149], [-3.124, 7.791, 15.22], [-0.002, 6.03, 15.156], [-4.589, 4.52, 15.145], [0.782, 3.774, 16.38], [-3.835, 2.208, 16.375], [-2.374, 5.468, 16.352], [-0.789, 0.823, 16.352], [-1.652, 3.384, 17.866], [-3.182, 7.929, 17.878], [0.082, 5.924, 17.873], [-4.567, 4.32, 17.856], [-2.366, 5.49, 19.355], [-0.802, 0.85, 19.344], [0.778, 3.797, 19.38], [-3.855, 2.219, 19.376], [-1.608, 3.205, 20.579], [-3.152, 7.83, 20.538], [0.005, 6.03, 20.59], [-4.561, 4.535, 20.572]]}}], "notes_on_the_results": {"notes": ["the chemical potentials given are in the middle of the range that the two crystals allow; the search could add or remove atoms at those, as if from a reservoir, and the interface energy includes what that gained; had the two crystals been their only source, with pure elements left over, the same cells would give about 1.9 J/m², or less if those elements reacted in turn"]}, "run_times": ["structure search with the learned potential PET-MAD (139 atoms): 827 s on 16 vCPUs (AMD EPYC).", "r²SCAN relaxation in our DFT code (139 atoms): 106 s on 16 vCPUs (Intel Xeon).", "r²SCAN single point in our DFT code (139 atoms): 296 s on 16 vCPUs (AMD EPYC)."]}